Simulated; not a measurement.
{"formula": "Sm2(SeO3)3", "space_group": "P-1", "property": "orbital make-up of the electronic states", "method": {"name": "r²SCAN, with Löwdin's projections of the states", "program": "our DFT code", "known_error": "In our tests on 61 crystals, our DFT code and VASP agreed within 0.05 eV on a centre and 1 point on a share nine times in ten, but another choice of orbitals often changes a share by 10 to 60% of itself, and typically moves a centre by 0.1 eV, or by 0.3 for an early metal's d and 0.7 for a metal's p."}, "notes": ["Our DFT code projects the states on free atoms' orbitals, made orthogonal by Löwdin's method, and our own script averages over energy, so counts and shares are approximate.", "A shell's centre is the mean energy of the middle 80% of its filled states, over all its element's atoms, and its marks are the means around their 10% and 90% points. Its count includes its share of the bonds, so a formally empty shell has one too.", "What a shell has below the lowest energy that is counted, as in the 2s bands of N, O and F, is left out, so its count can be short.", "Energies are from the valence-band top, and states are counted down to −12 eV. A shell may have gaps between its marks, so its centre is a mean and needn't be a level. Weight in a distant band can pull a mark far out, and the centre too.", "The shares of the highest filled and the lowest empty state are means over any states that are degenerate with them. Those within 0.3 eV can differ, since a flatter band nearby can outweigh that state.", "The rest of the states lies in shells that aren't named, such as most elements' outer s, or in no orbital, as between the atoms. Most metals' empty p shells aren't projected on, so their neighbours' counts and shares take in part of that weight.", "The d shell of Sm is wide enough to take in part of the neighbours' states, so its weight in the filled states can be too high.", "These states are calculated without spin–orbit coupling, which would split Se 4p.", "The remaining notes are on the crystal's structure and ground state.", "Sm is calculated as trivalent, with its 4f electrons held in the core, so their moment and levels are left out. Its PAW file is pslibrary's, regenerated with an added f projector that was set by agreement with VASP.", "Sm's empty 4f level may really lie below the conduction band, and narrow the gap.", "The gap in r²SCAN is usually too narrow, unless a real 4f level lies inside it."], "values": {"filled_shells": {"Sm 5d": {"electrons_per_atom": 1.1, "centre_eV": -3.28, "lower_mark_eV": -6.6, "upper_mark_eV": -1.1}, "Se 4p": {"electrons_per_atom": 2.1, "centre_eV": -4.73, "lower_mark_eV": -6.3, "upper_mark_eV": -1.1}, "O 2p": {"electrons_per_atom": 4.9, "centre_eV": -2.5, "lower_mark_eV": -5.8, "upper_mark_eV": -0.6}}, "shares_within_0.3_eV_of_the_valence_band_top_percent": {"O 2p": 74, "Se 4p": 12, "Sm 5d": 2, "the rest": 13}, "shares_within_0.3_eV_of_the_conduction_band_bottom_percent": {"Se 4p": 50, "O 2p": 18, "Sm 5d": 14, "the rest": 18}, "shares_of_the_highest_filled_state_percent": {"O 2p": 71, "Se 4p": 13, "Sm 5d": 2, "the rest": 14}, "shares_of_the_lowest_empty_state_percent": {"Se 4p": 50, "O 2p": 17, "Sm 5d": 14, "the rest": 19}}, "structure": {"cell": {"a": 6.991, "b": 7.946, "c": 9.102, "alpha": 69.93, "beta": 75.75, "gamma": 63.93}, "sites": [["Sm", "2i", 0.127, 0.3507, 0.3228], ["Sm", "2i", 0.2726, 0.6883, 0.8704], ["Se", "2i", 0.0475, 0.8243, 0.2543], ["Se", "2i", 0.3111, 0.2345, 0.9641], ["Se", "2i", 0.3705, 0.7812, 0.4879], ["O", "2i", 0.0388, 0.3333, 0.5935], ["O", "2i", 0.1087, 0.2182, 0.1074], ["O", "2i", 0.1399, 0.7895, 0.6146], ["O", "2i", 0.1736, 0.0196, 0.8364], ["O", "2i", 0.178, 0.6629, 0.1427], ["O", "2i", 0.1999, 0.4376, 0.8209], ["O", "2i", 0.3322, 0.0135, 0.4145], ["O", "2i", 0.4023, 0.3439, 0.0529], ["O", "2i", 0.469, 0.3148, 0.3609]], "relaxed_in": "r²SCAN", "starting_structure": "a calculated one from the Materials Project"}, "ground_state": {"method": "r²SCAN", "program": "our DFT code", "energy_above_hull_meV_per_atom": 0, "magnetic_order_without_4f_moments": "none"}, "run_times": {"this_property": ["Our DFT code, r²SCAN single point with density of states (28 atoms, 48 k-points, 504-point k-mesh for the density of states): 1.9 min on 16 vCPUs (AMD EPYC)."]}}